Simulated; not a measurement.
{"defect": "a vacancy of O", "place": "2.7 Å into the amorphous SiO₂ from interface 1, monolayer MoS₂ under amorphous SiO₂", "stack": "amorphous SiO₂ on monolayer MoS₂", "series": ["the O vacancy in a stack of amorphous SiO₂ on monolayer MoS₂, by its depth at interface 1, monolayer MoS₂ under amorphous SiO₂"], "model": "The clean cell has 183 atoms and is 12.7 × 11.0 Å in the plane. It repeats 6 Å of monolayer MoS₂ and 16 Å of amorphous SiO₂, with no vacuum. The periodic stack alternates unstrained monolayer MoS₂ with amorphous SiO₂, whose outermost O atoms are 14 Å apart, across van der Waals gaps. The oxide's faces have 2.9 hydroxyl groups per nm². The oxide was melted and quenched alone, between flat walls, on the learned potential NEP89, and then annealed on the learned potential PET-MAD, while a restraint kept the film from polarising along the normal. This one was chosen from 8 that r²SCAN+rVV10 relaxed, by their energies, gaps, built-in fields and odd coordinations. r²SCAN+rVV10 aged it by keeping whichever of 84 local disturbances lowered it, and relaxed its atoms and its period. It is one model of many possible local structures.", "method": "Plane-wave PAW DFT in our DFT code, with waves that fade out about a cutoff of 510 eV and end at 561, the one k-point (¼, ¼, ¼) and 0.01 eV of Gaussian smearing. The meta-GGA r²SCAN and the screened hybrid HSE06 each relaxed all the atoms, at a fixed lattice. In this stack r²SCAN has rVV10 and HSE06 has D3(BJ), and the others have no dispersion. In the model that corrects for periodic images, the sheet has its bulk crystal's permittivities over one layer's spacing, and a further 0.6 Å of vacuum, with smoothed edges, parts it from the insulator on each side. That width was fitted to the far atoms' potentials in 58 charged states of such stacks with glasses, and in five with h-BN. The learned potential PET-MAD, which knows no charge, relaxed 48 starts near this site and proposed 14 forms. Rough neutral single points, and then the relaxed states' orbitals, suggested which charges could be stable with the Fermi level between about -1.6 and 3.7 eV on HSE06's scale below. No charge past ±4 was tried, nor past ±2 in a cell that differs from the clean one only by an O atom or an added H. r²SCAN relaxed the likeliest forms, and some that were built by rule, with the charge +2, +1 or 0. In each charge that it held, it also relaxed any new form among the lowest two that another learned potential found from those forms and 32 or more distortions. That search had two rounds, whose starts and forms are counted together, repeats included. The second had more and other distortions, and handed up to twice as many forms to r²SCAN. HSE06 relaxed the lowest of them and further starts, with the charge +2, +1 or 0. Each charge's lowest state was then solved again, in every functional, with a free spin and a search for lower electronic states. A charge counts only if it stays at the defect. Its periodic images are removed by this study's own solution of Komsa and Pasquarello's model, with a Gaussian charge and a fitted dipole between layers of calculated permittivity, lined up at the far atoms. As a check, HSE06 relaxed each state again in a cell of twice the area, without that search. A layer's band edges are calculated apart, in the same functional on a k-mesh, and lined up by the potential at its inner atoms. They are the bulk material's, and lack a thin layer's confinement, though a monolayer's are those of the lone sheet. A crystal's have r²SCAN's shift from spin–orbit coupling, which nothing else has, and a glass's lie in the tails of its bands. No energy has vibrations or temperature.", "known_errors": "Against 10 measured levels of dangling bonds at Si and SiC under SiO₂, HSE06 was 0.58 eV off on average (28% of the gap). That failed our check, as it did no better between like cases than predicting no change. On Si its +1/0 levels were on average 0.31 eV too low (28%), and its 0/−1 levels 0.13 eV too high (12%). On SiC those of a C adatom over a second-layer C, which may not be the measured centre, were 2.01 eV too high (62%). Against 46 measured levels of main-group defects in bulk crystals, placed in the middle of such stacks' channels, HSE06 gave a value for 43, and was 0.13 eV off on average (7% of the gap). That missed our marks, but beat predicting no change between like cases. Against 24 measured levels of transition metals placed likewise, HSE06 was 0.18 eV off on average (13% of the gap). That passed our check. Against 9 measured levels in insulators, which are less surely assigned, HSE06 gave a value for 7, and was 0.54 eV off on average (8% of the insulator's calculated gap), mostly too low. That missed our marks, but beat predicting no change between like cases. Against 36 measured valence offsets at insulators, HSE06 was 0.73 eV off on average (36% of their size), mostly too low. That missed our marks, but beat predicting no change between like cases. HSE06's isotropic hyperfine couplings were a median of 22% from 9 measured ones. That missed our marks, but beat predicting no change between like cases. This stack's HSE06 barrier for holes from MoS₂ into amorphous SiO₂, as a mean over its interfaces, is 1.17 eV (30%) under one laboratory's measurement. A 4×4 k-mesh moved r²SCAN's formation energies of seven defects by up to 0.03 eV (about 1%) in a stack on Si that is 12 Å wide, and a Si vacancy's by 0.18 eV (about 5%) in one of 11 Å. The search for forms had one round unless the method says two, and it can miss a lower one, above all in a glass. After one round, a harder search put some charge over 0.1 eV lower in r²SCAN in 18 of 70 random defects, by 0.55 eV on average (19% of those formation energies) and up to 1.3. After two, a third round did so in 8 of 50 others, by 0.47 eV on average (23% of those formation energies) and up to 1.0. A state with fewer than two unpaired electrons had our DFT code's light search for lower electronic states, and its standard one lowered none of 180 such states. In 139 defects, VASP's r²SCAN levels on the same structures differed by 0.02 eV on average (0.8% of the first layer's HSE06 gap).", "notes": ["A cell of twice the area moves HSE06's energy of charge +2 by +0.26 eV, so the values aren't converged to better than that.", "The defect may have further levels in its own layer's wider gap, since a charge whose orbital lies in the bands of monolayer MoS₂ can't be kept on it here.", "At a level outside the gap of monolayer MoS₂, one of the two charges would in time give its carrier to those bands. It stays at the defect here, since this thin cell's gap is wider or its own atoms hold it."], "conventions": "Edges, levels and orbitals count from each functional's own valence edge of monolayer MoS₂, where that layer comes nearest to the defect. A formation energy has the Fermi level there, and exchanges atoms with O₂ molecules. Atoms keep their numbers in the clean stack. The near atoms' places count from the defect's centre, with z across the layers. Each is at its periodic image nearest that, so a bond may cross the cell's edge. An IAO charge is an atom's charge in our DFT code's intrinsic atomic orbitals. A distortion leaves out any shift of the whole sheet against the film.", "the_site_in_the_clean_stack_in_HSE06": {"atoms": [{"atom": "O106", "bonds_angstrom": ["Si 1.601", "Si 1.627"], "bond_angles_degrees": [144.1], "iao_charge": -0.91}], "distances_between_its_neighbours_angstrom": [3.07]}, "band_edges_eV": {"HSE06": {"monolayer MoS₂": {"valence": 0.0, "conduction": 2.12}, "amorphous SiO₂": {"valence": -2.71, "conduction": 4.76}}, "HISS": {"monolayer MoS₂": {"valence": 0.0, "conduction": 2.14}, "amorphous SiO₂": {"valence": -3.34, "conduction": 5.2}}, "TASK": {"monolayer MoS₂": {"valence": 0.0, "conduction": 1.76}, "amorphous SiO₂": {"valence": -2.33, "conduction": 6.17}}, "r²SCAN": {"monolayer MoS₂": {"valence": 0.0, "conduction": 1.73}, "amorphous SiO₂": {"valence": -2.08, "conduction": 4.16}}}, "lowest held charges as the Fermi level rises through the gap of monolayer MoS₂": {"HSE06": ["+2", "0"], "HISS": ["+2", "0"], "TASK": ["0"], "r²SCAN": ["0"]}, "charge_transition_levels": [{"charges": "+2/+1", "eV": {"HSE06": 0.47, "HISS": 0.37, "TASK": -0.32, "r²SCAN": 0.04}, "against monolayer MoS₂": {"in the gap": ["HSE06", "HISS", "r²SCAN"], "under the valence edge": ["TASK"]}, "in_HSE06": {"both_charges_can_be_the_lowest": false, "mass_weighted_distortion_angstrom_root_u": 5.6, "note": "The two charges differ in their bonds, so the distortion and any relaxation energy include that rebonding, which may have a barrier.", "from the edges of monolayer MoS₂, eV": {"over_valence": 0.47, "under_conduction": 1.65}, "from the edges of amorphous SiO₂, eV": {"over_valence": 3.19, "under_conduction": 4.29}, "eV in a cell of twice the area": 0.32}}, {"charges": "+2/0", "eV": {"HSE06": 0.08, "HISS": 0.06, "TASK": -0.39, "r²SCAN": -0.2}, "against monolayer MoS₂": {"in the gap": ["HSE06", "HISS"], "under the valence edge": ["TASK", "r²SCAN"]}, "in_HSE06": {"both_charges_can_be_the_lowest": true, "note": "The two charges differ in their bonds, so the distortion and any relaxation energy include that rebonding, which may have a barrier.", "from the edges of monolayer MoS₂, eV": {"over_valence": 0.08, "under_conduction": 2.04}, "from the edges of amorphous SiO₂, eV": {"over_valence": 2.79, "under_conduction": 4.68}, "eV in a cell of twice the area": -0.04}}, {"charges": "+1/0", "eV": {"HSE06": -0.31, "HISS": -0.26, "TASK": -0.47, "r²SCAN": -0.43}, "against monolayer MoS₂": {"under the valence edge": ["HSE06", "HISS", "TASK", "r²SCAN"]}, "in_HSE06": {"both_charges_can_be_the_lowest": false, "mass_weighted_distortion_angstrom_root_u": 20.2, "note": "The two charges differ in their bonds, so the distortion and any relaxation energy include that rebonding, which may have a barrier.", "from the edges of monolayer MoS₂, eV": {"over_valence": -0.31, "under_conduction": 2.43}, "from the edges of amorphous SiO₂, eV": {"over_valence": 2.4, "under_conduction": 5.07}, "eV in a cell of twice the area": -0.4}}], "U = E(q+1) + E(q−1) − 2E(q), in eV, by q": {"+1": {"HSE06": -0.78, "HISS": -0.63, "TASK": -0.15, "r²SCAN": -0.47}}, "charge_states": [{"charge": "+2", "formation_energy_eV": {"HSE06": 5.51, "HISS": 5.77, "r²SCAN": 6.19}, "in_HSE06": {"net_spin_moment_mu_B": 0, "atoms": [{"atom": "Si71", "bonds_angstrom": {"O136": 1.582, "O149": 1.61, "O141": 1.63, "O98": 1.765}, "bond_angles_degrees": [88.7, 90.2, 106.7, 116.8, 117.2, 123.5], "iao_charge": 1.84, "iao_charge_in_the_clean_stack": 1.83}, {"atom": "Si67", "bonds_angstrom": {"O137": 1.574, "O134": 1.586, "O159": 1.588, "O90": 1.768}, "bond_angles_degrees": [101.1, 104.9, 108.5, 110.0, 114.9, 115.9], "iao_charge": 1.83, "iao_charge_in_the_clean_stack": 1.86}], "distances_across_the_defect_angstrom": {"Si71–Si67": 5.41}, "new_bonds_angstrom": {"Si67–O90": 1.77, "Si71–O98": 1.77}, "largest_move_of_a_host_atom_angstrom": {"within 5 Å": 2.36, "beyond": 0.89}, "included_correction_for_periodic_images_eV": 0.59, "near_atoms_angstrom": {"Si71": [-2.25, 0.38, 0.2], "O141": [-2.01, -1.15, 0.71], "O136": [-1.69, 1.53, 1.13], "O94": [2.09, -1.6, -1.12], "O134": [1.46, -0.52, 2.43], "O149": [-2.62, 0.59, -1.35], "O159": [2.85, 1.05, 0.94], "Si67": [2.88, -0.29, 1.78], "O130": [1.03, 2.97, 1.42], "O117": [0.46, -2.91, 2.32], "Si74": [0.72, -1.67, 3.31], "Si80": [2.56, 2.53, 1.54], "Si84": [3.0, -2.53, -0.19], "Si53": [-3.47, -1.17, 1.49], "O137": [3.5, -1.53, 1.03], "O98": [-3.96, 0.19, 0.59], "Si56": [-2.45, 2.91, 1.64], "Si75": [-4.27, 0.42, -1.22], "O90": [3.85, 0.1, 3.21]}}, "change of HSE06's formation energy in a cell of twice the area, eV": 0.26, "higher_forms_without_the_electronic_search": {"r²SCAN": [{"eV_higher": 0.04, "net_spin_moment_mu_B": 0, "new_bonds_angstrom": {"Si67–O90": 1.77, "Si71–O98": 1.8}}]}}, {"charge": "+1", "formation_energy_eV": {"HSE06": 5.98, "HISS": 6.14, "r²SCAN": 6.23}, "in_HSE06": {"net_spin_moment_mu_B": 1, "atoms": [{"atom": "Si71", "bonds_angstrom": {"O149": 1.639, "O136": 1.644, "O141": 1.66}, "bond_angles_degrees": [104.5, 105.4, 109.5], "iao_charge": 1.4, "iao_charge_in_the_clean_stack": 1.83}, {"atom": "Si67", "bonds_angstrom": {"O137": 1.573, "O134": 1.586, "O159": 1.588, "O90": 1.77}, "bond_angles_degrees": [100.6, 104.5, 108.8, 110.6, 115.4, 115.5], "iao_charge": 1.83, "iao_charge_in_the_clean_stack": 1.86}], "distances_across_the_defect_angstrom": {"Si71–Si67": 4.87}, "new_bonds_angstrom": {"Si67–O90": 1.77}, "largest_move_of_a_host_atom_angstrom": {"within 5 Å": 2.32, "beyond": 1.31}, "hirshfeld_spins": {"Si71": 0.74}, "hyperfine_couplings_MHz": [{"atom": "Si71", "isotope": "Si-29", "isotropic": -1283.8, "principal_values": [-1409.0, -1221.3, -1221.1]}, {"atom": "O136", "isotope": "O-17", "isotropic": -81.6, "principal_values": [-100.2, -72.8, -71.7]}, {"atom": "O149", "isotope": "O-17", "isotropic": -83.0, "principal_values": [-98.9, -75.7, -74.5]}, {"atom": "O141", "isotope": "O-17", "isotropic": -83.5, "principal_values": [-98.7, -76.4, -75.3]}], "localised_orbitals": [{"eV": -0.96, "spin": "up", "filling": 1.0, "share_on_the_near_atoms": 0.34, "largest_shares": {"Si71": 0.24}}, {"eV": -0.94, "spin": "up", "filling": 1.0, "share_on_the_near_atoms": 0.44, "largest_shares": {"Si71": 0.31}}, {"eV": 2.52, "spin": "down", "filling": 0.0, "share_on_the_near_atoms": 0.43, "largest_shares": {"Si71": 0.3}}], "included_correction_for_periodic_images_eV": 0.12, "near_atoms_angstrom": {"Si71": [-1.72, 0.29, 0.09], "O141": [-2.2, -1.14, 0.78], "O136": [-1.94, 1.43, 1.26], "O134": [1.35, -0.55, 2.49], "O94": [2.08, -1.66, -1.12], "O149": [-2.78, 0.54, -1.13], "O159": [2.76, 1.03, 1.01], "Si67": [2.78, -0.32, 1.85], "O130": [0.9, 2.93, 1.49], "O117": [0.36, -2.95, 2.36], "Si74": [0.61, -1.71, 3.36], "Si80": [2.44, 2.51, 1.61], "O137": [3.39, -1.56, 1.1], "Si84": [2.94, -2.57, -0.13], "Si53": [-3.62, -0.99, 1.57], "Si56": [-2.61, 2.85, 1.68], "Si75": [-4.39, 0.41, -0.82], "O90": [3.72, 0.07, 3.29]}}, "change of HSE06's formation energy in a cell of twice the area, eV": 0.1}, {"charge": "0", "formation_energy_eV": {"HSE06": 5.67, "HISS": 5.89, "r²SCAN": 5.8}, "in_HSE06": {"net_spin_moment_mu_B": 0, "atoms": [{"atom": "Si71", "bonds_angstrom": {"O149": 1.651, "O136": 1.652, "O141": 1.656, "Si67": 2.425}, "bond_angles_degrees": [103.7, 104.1, 104.2, 106.7, 108.2, 128.4], "iao_charge": 1.33, "iao_charge_in_the_clean_stack": 1.83}, {"atom": "Si67", "bonds_angstrom": {"O159": 1.615, "O137": 1.622, "O134": 1.634, "Si71": 2.425}, "bond_angles_degrees": [101.8, 102.1, 108.9, 109.9, 110.2, 121.9], "iao_charge": 1.45, "iao_charge_in_the_clean_stack": 1.86}], "distances_across_the_defect_angstrom": {"Si71–Si67": 2.43}, "new_bonds_angstrom": {"Si67–Si71": 2.43}, "largest_move_of_a_host_atom_angstrom": {"within 5 Å": 0.67, "beyond": 0.78}, "localised_orbitals": [{"eV": -2.15, "spin": "both", "filling": 1.0, "share_on_the_near_atoms": 0.79, "largest_shares": {"Si71": 0.21, "Si67": 0.17, "O134": 0.09, "O136": 0.08}}], "included_correction_for_periodic_images_eV": 0.0, "near_atoms_angstrom": {"Si67": [1.1, -0.29, 0.84], "Si71": [-1.29, 0.02, 0.58], "O159": [1.86, 1.1, 0.58], "O149": [-2.12, 0.54, -0.75], "O137": [1.9, -1.48, 0.08], "O141": [-2.05, -1.4, 0.98], "O136": [-1.69, 1.12, 1.74], "O134": [1.23, -0.47, 2.46], "Si80": [2.39, 2.36, 1.46], "O117": [0.31, -2.82, 2.47], "Si84": [2.33, -2.98, -0.38], "Si75": [-3.76, 0.38, -0.78], "Si74": [0.64, -1.59, 3.46], "O130": [1.25, 3.48, 1.5], "O94": [1.61, -3.2, -1.8], "Si56": [-2.43, 2.54, 1.99], "Si53": [-3.55, -1.23, 1.6]}}, "change of HSE06's formation energy in a cell of twice the area, eV": 0.01, "higher_forms_without_the_electronic_search": {"r²SCAN": [{"eV_higher": 2.08, "net_spin_moment_mu_B": 0, "new_bonds_angstrom": {"Si67–O90": 1.77}}]}}], "to_add_to_HSE06's_formation_energies_eV": {"with O from amorphous SiO₂ that is in equilibrium with the element Si": -4.3}, "agreement_of_the_functionals": {"formation_energies_of_one_sign": "3 of 3"}, "run_times": ["r²SCAN relaxation in our DFT code, 16 runs (182 to 183 atoms): 63 to 720 s each on 16 vCPUs (AMD EPYC, Intel Xeon, Intel Xeon 6975P-C).", "search of the defect's forms with the learned potential PET-MAD, 2 runs (182 atoms): 292 to 319 s each on 16 vCPUs (AMD EPYC).", "r²SCAN single point with a search for lower states in our DFT code, 4 runs (182 to 183 atoms): 128 to 948 s each on 16 vCPUs (AMD EPYC, Intel Xeon).", "r²SCAN rough single points on the proposed forms in our DFT code, 2 runs (182 atoms): 61 to 64 s each on 16 vCPUs (AMD EPYC).", "relaxations with a learned potential, and not DFT, 6 runs (182 atoms): 5 to 16 s each on one shared H100.", "HSE06 relaxation in our DFT code, 4 runs (182 to 183 atoms): 435 to 1,208 s each on 16 vCPUs (AMD EPYC, AMD EPYC 9755, Intel Xeon).", "HSE06 single point with a search for lower states in our DFT code, 4 runs (182 to 183 atoms): 909 to 1,693 s each on 16 vCPUs (AMD EPYC, Intel Xeon).", "HISS single point with a search for lower states in our DFT code, 3 runs (182 atoms): 48 to 57 s each on one H100.", "HISS single point with a search for lower states in our DFT code (183 atoms): 1,029 s on 16 vCPUs (AMD EPYC).", "TASK single point with a search for lower states in our DFT code, 3 runs (182 atoms): 12 to 18 s each on one H100.", "TASK single point with a search for lower states in our DFT code (183 atoms): 193 s on 16 vCPUs (AMD EPYC).", "r²SCAN relaxation in our DFT code (183 atoms): 20 s on one H100.", "HSE06 relaxation in our DFT code (366 atoms): 61 s on one H200.", "HSE06 relaxation in our DFT code, 3 runs (365 atoms): 39 to 100 s each on one H100."]}